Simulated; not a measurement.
{"material": "amorphous Mo₃₈Si₃₁W₁₈Ni₁₃", "nominal_atomic_percent": {"Mo": 38.0, "Ni": 13.0, "Si": 31.0, "W": 18.0}, "how_its_cells_were_made": "The learned potential PET-MAD-S 1.6 cooled 6 melts of about 100 atoms (starting temperature 2500 to 2900 K) at 27 to 32 K/ps, with its pressure corrected to DFT's, to 45% of their starting temperature, and then to 300 K in a few ps. VASP, in r²SCAN at one k-point, without spin, then relaxed each glass's atoms and volume at 0 K. So fast a quench leaves more disorder than a real glass has, and the composition may really crystallise or unmix.", "cells": 6, "density": {"method": "The volume that VASP's r²SCAN gave after the learned potential's quench.", "known_error": "Against 31 measured amorphous metals it was 3% high on average, and its root-mean-square error in a change was 9%.", "g_per_cm3": 10.0}, "resistivity": {"method": "Calculated by the Kubo–Greenwood formula, in r²SCAN without spin, by our plane-wave PAW DFT code, at 500 eV on a shifted 3×3×3 mesh. The formula's delta function is broadened to a half-width of 0.1 eV at 1/e of its height. The cells' conductivities are averaged over the axes and then over the cells. The structure is VASP's relaxed one, with no thermal motion, so the temperature enters only by the Fermi function. Spin–orbit coupling, localisation beyond the cell, and a real sample's impurities, voids and surfaces are left out.", "known_error": "It narrowly missed our bar on 93 measured amorphous metals with under 40% of Mn, Fe and Co. It was about 10% low on average, and the root-mean-square error of the logarithm was 26% (32% among films), against 53% for one constant. By a split made afterwards, the 71 that are based on transition metals give 21% against 28%, with 83% of clearly different pairs in the right order, where our bar is 85%. All ten that measure over 300 µΩ cm came out at 0.4 to 0.7 of that. Only one of the 93 held nitrogen, and none was a boride or phosphide of an early transition metal.", "numerical_tests": "In tests on other cells, a 4×4×4 mesh moved seven resistivities by −2 to +7%. In PBEsol, 200 atoms moved three glasses' by about 1%, and raised a better conductor's by 19%. Our own sum on VASP's matrix elements agreed within 3% in three cells, in r²SCAN and PBEsol.", "cautions": ["Some of these results are doubtful; see the notes after them."], "at_300_k_microohm_cm": 184.0, "its_standard_error_over_the_cells": 2.0, "by_cell_microohm_cm": {"1": 185.0, "2": 187.0, "3": 185.0, "4": 184.0, "5": 172.0, "6": 191.0}, "at_other_broadenings_microohm_cm": {"0.05 eV": 197.0, "0.2 eV": 175.0, "0.4 eV": 165.0}, "notes_on_the_results": {"cautions": ["In cells 1, 2, 3, 4, 5 and 6, the program found no broadening at which the conductivity is level at 300 K.", "Among the checked alloys that were calculated at 100 to 200 µΩ cm, one constant did as well as this method (22%), so a small difference from another such alloy may not be real."]}}, "thermal_conductivity": {"method": "The electrons' part is from the same Kubo–Greenwood sums, in r²SCAN without spin, by our plane-wave PAW DFT code. The vibrations' part is by the harmonic theory of Allen and Feldman, in r²SCAN without spin, by our plane-wave PAW DFT code. That relaxed the atoms of cells 1 and 2 again, and found the force constants by perturbation theory, at 500 eV and Γ with the levels smeared by 0.2 eV. They were interpolated to 4×4×4 wavevectors, and the theory's delta function was given a standard deviation of 0.63 to 0.64 meV. The structure is frozen at every temperature. Anharmonicity and the long free paths of sound waves are left out.", "known_error": "It failed our check on 17 totals from laboratories, with a root-mean-square error of the logarithm of 44%, against 42% for a guess from one resistivity for all. Without one paper's three Fe–Sn films, whose values are indirect, those are 27 and 39%. By a split made afterwards, the seven non-magnetic ones, all bulk glasses of Zr or Pd, give 9 and 15%, but are too few to judge by. The electrons' part has the resistivity's error. In five non-magnetic glasses the vibrations' part was 0.4 to 0.8 of what the measured total leaves after the Wiedemann–Franz law. Only room temperature was compared.", "total_at_300_k_w_per_m_k": 4.61, "electrons_part_at_300_k_w_per_m_k": 4.05, "their_lorenz_number_v2_per_k2": 2.48e-08, "vibrations_part_at_300_k_w_per_m_k": 0.57, "total_by_temperature_w_per_m_k": {"100 K": 1.76, "150 K": 2.51, "200 K": 3.22, "250 K": 3.92, "300 K": 4.61, "400 K": 6.02, "500 K": 7.46, "600 K": 8.93}}, "thermopower": {"method": "The same Kubo–Greenwood sums, in r²SCAN without spin, by our plane-wave PAW DFT code.", "known_error": "It isn't converged in the mesh or the broadening, and halving or doubling that flipped its sign in about a third of 270 alloys. In three papers' nine glasses, eight of them based on Ca or Ga, its sign was right, and its root-mean-square error was 4 µV/K, against 6 for guessing zero. It didn't follow their changes with composition.", "at_300_k_microvolt_per_k": -1.1, "its_standard_error_over_the_cells": 2.0, "at_other_broadenings_microvolt_per_k": {"0.05 eV": -2.5, "0.2 eV": -0.2}}, "density_of_states": {"method": "Our sums over the same levels, in r²SCAN without spin, by our plane-wave PAW DFT code, each broadened by exp(−x²/s²) with s = 0.15 eV, and counting both spins.", "known_error": "It wasn't checked against measurements. A measured Sommerfeld coefficient is larger than the bare one, by the electrons' coupling to vibrations and spins.", "at_the_fermi_level_per_ev_and_atom": 0.55, "bare_sommerfeld_coefficient_mj_per_k2_and_mole_of_atoms": 1.3, "by_depth_below_the_fermi_level_per_ev_and_atom": {"0.5 eV": 0.66, "1 eV": 0.79, "1.5 eV": 0.96, "2 eV": 1.07, "2.5 eV": 1.14, "3 eV": 1.18, "3.5 eV": 1.04, "4 eV": 0.85, "4.5 eV": 0.7, "5 eV": 0.58, "5.5 eV": 0.47, "6 eV": 0.37, "6.5 eV": 0.31, "7 eV": 0.17, "7.5 eV": 0.0, "8 eV": 0.09}}, "thermodynamics": {"method": "Our harmonic sums over the modes of cells 1 and 2, in r²SCAN without spin, by our plane-wave PAW DFT code, at constant volume and with no part for electrons or spins.", "known_error": "They weren't checked against measurements. They leave out anharmonicity, expansion, the glass transition and the configurational entropy.", "heat_capacity_j_per_g_k": {"100 K": 0.15, "150 K": 0.203, "200 K": 0.233, "250 K": 0.251, "300 K": 0.261, "400 K": 0.273, "500 K": 0.279, "600 K": 0.282}, "vibrational_entropy_at_300_k_j_per_k_and_mole_of_atoms": 28.8, "zero_point_energy_mev_per_atom": 40.3}, "run_times": ["r²SCAN ground state and Kubo–Greenwood sums in our DFT code, 6 runs (100 atoms): 164 to 196 s each on 16 vCPUs (AMD EPYC).", "r²SCAN relaxation, perturbation theory and Allen–Feldman sums in our DFT code, 2 runs (100 atoms): 625 to 698 s each on 16 vCPUs (AMD EPYC)."]}